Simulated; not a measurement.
{"formula": "YGaAl4", "space_group": "Immm", "property": "Bader charges", "method": {"name": "r²SCAN, with Bader's analysis of the density", "program": "our DFT code", "known_error": "In our tests on over 100 crystals, our DFT code's and VASP's mean charges of an element differed by 0.01 e in the median, and by about 0.3 e at most, in perchlorates, where our DFT code's match a calculation with all the electrons."}, "notes": ["A Bader charge is not an oxidation state: in a salt it's usually smaller, and in an alloy it also counts how the atoms share the space.", "Our own script averages the atoms' charges, and gives any maximum of the density on a bond between two like atoms of a non-metal or metalloid to those atoms.", "Electrons between the atoms, as in an electride, count as an atom's unless the density has a maximum there."], "structure": {"cell": {"a": 4.467, "b": 5.974, "c": 8.506}, "sites": [["Y", "2a", 0, 0, 0], ["Ga", "2d", 0.5, 0, 0.5], ["Al", "8l", 0, 0.235, 0.3348]], "relaxed_in": "r²SCAN", "starting_structure": "a calculated one from the Alexandria database"}, "values": {"mean_charges_e": {"Y": 1.38, "Ga": -0.45, "Al": -0.23}, "mean_basin_volumes_Å3": {"Y": 15.6, "Ga": 20.3, "Al": 19.4}}, "ground_state": {"method": "r²SCAN", "program": "our DFT code", "energy_above_hull_meV_per_atom": 137, "magnetic_order": "none"}, "run_times": {"this_property": ["Our DFT code, r²SCAN single point with Bader charges (6 atoms, 768 k-points): 14 s on 4 vCPUs (AMD EPYC)."]}}